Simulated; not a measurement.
{"formula": "AlAsS3", "space_group": "C2/m", "property": "lattice thermal conductivity", "of": {"temperature_K": 600}, "method": {"name": "the phonons' Boltzmann equation by relaxation times, with three-phonon and isotope scattering, and wave-like tunnelling between branches, on forces from r²SCAN+rVV10", "program": "The DFT code and phono3py 4.13, with our own scripts for the force constants", "known_error": "In our tests near 300 K, some in PBEsol, crystals that were too anharmonic for this method or had imaginary modes came out at 0.3 to 4 times the measured value."}, "notes": ["The crystal is taken as perfectly ordered, and any mixing of its elements on one kind of site, as in a solid solution, would usually lower the conductivity, and greatly if their masses differ widely.", "An element's sites are numbered in the order in which the structure lists them.", "Wavevectors q are in the reciprocal axes of the conventional cell.", "The remaining notes are on the crystal's structure and ground state.", "The gap in r²SCAN+rVV10 is typically 20 to 30% too narrow, by our tests."], "caution": "Some of these results are doubtful; see the notes after them.", "structure": {"cell": {"a": 16.665, "b": 3.334, "c": 9.587, "beta": 119.71}, "sites": [["Al", "4i", 0.163, 0, 0.4068], ["As", "4i", 0.4462, 0, 0.2513], ["S", "4i", 0.136, 0, 0.922], ["S", "4i", 0.2969, 0, 0.3947], ["S", "4i", 0.4272, 0, 0.7863]], "relaxed_in": "r²SCAN+rVV10", "starting_structure": "a calculated one from the Alexandria database"}, "values": {"conductivity_W_per_m_K": null}, "ground_state": {"method": "r²SCAN+rVV10", "program": "dft", "energy_above_hull_meV_per_atom": 91, "magnetic_order": "none"}, "notes_on_the_results": {"notes": ["The conductivity isn't settled, since the fitted force constants give imaginary phonons, among them a long sound wave of 4i cm⁻¹ at q = (0, 1/19, 0) (in the Brillouin zone of C2/m), moving the atoms mostly along c, with 49% of its kinetic energy on S (16% on S2 and 16% on S3), 38% on As and 14% on Al, which may be the fit's error or a real instability.", "With the imaginary modes simply left out, phono3py gives 3.9 W/(m K) at 600 K, as a mean over directions, with principal values from 0.43 to 11. That is by relaxation times and tunnelling, and without four-phonon scattering. It may be far off, and counts as no value. In our test in DFT, five real crystals with modes of up to 110i cm⁻¹ came out at 0.3 to 1.9 times their measured conductivities.", "A separate calculation of its harmonic spectrum, by frozen waves, found no imaginary mode at its own wavevectors.", "The remaining notes are on the crystal's structure and ground state.", "The crystal's relaxation moved far from the starting structure.", "Another structure of this formula, one from Alexandria in space group C2/m too but with its atoms arranged differently, lies 41 meV per atom below the crystal."]}, "run_times": {"this_property": ["Drawing of randomly displaced supercells: 1 s on 4 vCPUs (AMD EPYC).", "r²SCAN+rVV10 single point, 114 runs: from 4 s (30 atoms, 10 k-points) to 27 s (50 atoms, 2×2×2 k-mesh) on 16 vCPUs, summing to 17 min.", "r²SCAN+rVV10 single point, 32 runs (30 atoms, 2×2×2 k-mesh): 12 to 15 s each on 4 vCPUs (AMD EPYC), summing to 7.3 min.", "r²SCAN DFPT permittivity and Born charges with their ground state (10 atoms, 81 k-points, 192-point k-mesh for the density and further k-points of its own for the field's response): 51 s on 16 vCPUs (AMD EPYC).", "phono3py, harmonic phonons, after a fit of force constants to given forces (10 atoms, 798 q-points): 51 s on 16 vCPUs (AMD EPYC).", "phono3py, phonon Boltzmann transport by relaxation times with three-phonon scattering, after a fit of force constants to given forces (10 atoms, 798 q-points): 2.7 min on 16 vCPUs (AMD EPYC).", "Together these used 6.2 vCPU-hours."]}}